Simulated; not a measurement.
{"formula": "In3GaO6", "space_group": "R-3", "property": "shifts of the vibrations at Γ with pressure", "method": {"name": "harmonic modes at Γ, from force constants by perturbation theory in r²SCAN, in cells with 2% less and more volume, with the shape and atoms relaxed", "program": "The DFT code, with our own scripts for the modes and their slopes", "known_error": "In our tests on 14 insulators without moments, half of 62 measured slopes, all under 10 cm⁻¹ per GPa, were met within 0.4, and nine in ten within 1.1."}, "notes": ["A Grüneisen parameter is −d ln ν/d ln V, and a slope is that times the frequency over the bulk modulus, both at zero pressure and 0 K.", "In our tests, two codes' Grüneisen parameters differed by up to 0.15 for lines above 170 cm⁻¹, and mostly by up to 0.4 for those from 90 to 150, and none under 90 was compared. For a line near 90 cm⁻¹ that pressure softens fast, they were −5.9 and −4.4.", "Polar modes are taken at their transverse frequencies.", "The remaining notes are on the crystal's structure and ground state.", "The gap of an oxide of Zn, Cd, In or tetravalent Sn in r²SCAN is often half the real one."], "structure": {"cell": {"a": 8.94, "c": 10.578}, "sites": [["In", "18f", 0.0426, 0.2667, 0.2067], ["Ga", "3a", 0, 0, 0], ["Ga", "3b", 0, 0, 0.5], ["O", "18f", 0.0241, 0.2036, 0.4026], ["O", "18f", 0.0268, 0.185, 0.883]], "relaxed_in": "r²SCAN", "starting_structure": "a calculated one from the Alexandria database"}, "values": {"highest_mode_slope_cm-1_per_GPa": 5.4, "highest_mode_gruneisen_parameter": 1.41, "least_gruneisen_parameter_of_modes_from_50_cm-1": 0.3, "modes": [{"frequency_cm-1": 104, "symmetry": "Eu", "allowed_in": "infrared", "gruneisen_parameter": 0.3, "slope_cm-1_per_GPa": 0.2, "kinetic_energy_and_motion": "In 79%"}, {"frequency_cm-1": 112, "symmetry": "Au", "allowed_in": "infrared", "gruneisen_parameter": 0.4, "slope_cm-1_per_GPa": 0.2, "kinetic_energy_and_motion": "In 79%"}, {"frequency_cm-1": 137, "symmetry": "Ag", "allowed_in": "Raman", "gruneisen_parameter": 1.1, "slope_cm-1_per_GPa": 0.8, "kinetic_energy_and_motion": "In 96%"}, {"frequency_cm-1": 141, "symmetry": "Eg", "allowed_in": "Raman", "gruneisen_parameter": 1.1, "slope_cm-1_per_GPa": 0.9, "kinetic_energy_and_motion": "In 97%"}, {"frequency_cm-1": 148, "symmetry": "Eu", "allowed_in": "infrared", "gruneisen_parameter": 1.1, "slope_cm-1_per_GPa": 0.9, "kinetic_energy_and_motion": "In 64%, Ga 30%"}, {"frequency_cm-1": 151, "symmetry": "Ag", "allowed_in": "Raman", "gruneisen_parameter": 1.2, "slope_cm-1_per_GPa": 1.0, "kinetic_energy_and_motion": "In 97%"}, {"frequency_cm-1": 171, "symmetry": "Au", "allowed_in": "infrared", "gruneisen_parameter": 1.06, "slope_cm-1_per_GPa": 1.0, "kinetic_energy_and_motion": "In 74%, Ga 19%"}, {"frequency_cm-1": 180, "symmetry": "Eg", "allowed_in": "Raman", "gruneisen_parameter": 1.22, "slope_cm-1_per_GPa": 1.2, "kinetic_energy_and_motion": "In 94%"}, {"frequency_cm-1": 198, "symmetry": "Au", "allowed_in": "infrared", "gruneisen_parameter": 1.71, "slope_cm-1_per_GPa": 1.9, "kinetic_energy_and_motion": "Ga 81%, In 16%"}, {"frequency_cm-1": 210, "symmetry": "Ag", "allowed_in": "Raman", "gruneisen_parameter": 0.89, "slope_cm-1_per_GPa": 1.1, "kinetic_energy_and_motion": "In 96%"}, {"frequency_cm-1": 238, "symmetry": "Eg", "allowed_in": "Raman", "gruneisen_parameter": 1.06, "slope_cm-1_per_GPa": 1.4, "kinetic_energy_and_motion": "In 97%"}, {"frequency_cm-1": 241, "symmetry": "Eu", "allowed_in": "infrared", "gruneisen_parameter": 1.68, "slope_cm-1_per_GPa": 2.3, "kinetic_energy_and_motion": "Ga 70%, In 25%"}, {"frequency_cm-1": 247, "symmetry": "Eu", "allowed_in": "infrared", "gruneisen_parameter": 1.85, "slope_cm-1_per_GPa": 2.6, "kinetic_energy_and_motion": "Ga 47%, In 37%, O 16%"}, {"frequency_cm-1": 271, "symmetry": "Eg", "allowed_in": "Raman", "gruneisen_parameter": 1.75, "slope_cm-1_per_GPa": 2.7, "kinetic_energy_and_motion": "O 96%"}, {"frequency_cm-1": 279, "symmetry": "Au", "allowed_in": "infrared", "gruneisen_parameter": 1.13, "slope_cm-1_per_GPa": 1.8, "kinetic_energy_and_motion": "In 43%, Ga 32%, O 25%"}, {"frequency_cm-1": 316, "symmetry": "Eg", "allowed_in": "Raman", "gruneisen_parameter": 1.56, "slope_cm-1_per_GPa": 2.8, "kinetic_energy_and_motion": "O 98%"}, {"frequency_cm-1": 317, "symmetry": "Ag", "allowed_in": "Raman", "gruneisen_parameter": 1.1, "slope_cm-1_per_GPa": 2.0, "kinetic_energy_and_motion": "O 99%"}, {"frequency_cm-1": 338, "symmetry": "Au", "allowed_in": "infrared", "gruneisen_parameter": 2.23, "slope_cm-1_per_GPa": 4.2, "kinetic_energy_and_motion": "O 72%, Ga 23%"}, {"frequency_cm-1": 339, "symmetry": "Eu", "allowed_in": "infrared", "gruneisen_parameter": 0.93, "slope_cm-1_per_GPa": 1.8, "kinetic_energy_and_motion": "O 79%"}, {"frequency_cm-1": 349, "symmetry": "Eu", "allowed_in": "infrared", "gruneisen_parameter": 2.16, "slope_cm-1_per_GPa": 4.2, "kinetic_energy_and_motion": "O 82%; stretches Ga–O"}, {"frequency_cm-1": 353, "symmetry": "Au", "allowed_in": "infrared", "gruneisen_parameter": 1.06, "slope_cm-1_per_GPa": 2.1, "kinetic_energy_and_motion": "O 87%"}, {"frequency_cm-1": 375, "symmetry": "Ag", "allowed_in": "Raman", "gruneisen_parameter": 1.86, "slope_cm-1_per_GPa": 3.9, "kinetic_energy_and_motion": "O 99%"}, {"frequency_cm-1": 395, "symmetry": "Eu", "allowed_in": "infrared", "gruneisen_parameter": 1.0, "slope_cm-1_per_GPa": 2.2, "kinetic_energy_and_motion": "O 95%"}, {"frequency_cm-1": 402, "symmetry": "Eg", "allowed_in": "Raman", "gruneisen_parameter": 1.27, "slope_cm-1_per_GPa": 2.9, "kinetic_energy_and_motion": "O 97%"}, {"frequency_cm-1": 403, "symmetry": "Au", "allowed_in": "infrared", "gruneisen_parameter": 2.04, "slope_cm-1_per_GPa": 4.6, "kinetic_energy_and_motion": "O 94%"}, {"frequency_cm-1": 438, "symmetry": "Au", "allowed_in": "infrared", "gruneisen_parameter": 2.11, "slope_cm-1_per_GPa": 5.2, "kinetic_energy_and_motion": "O 95%; stretches Ga–O"}, {"frequency_cm-1": 442, "symmetry": "Ag", "allowed_in": "Raman", "gruneisen_parameter": 1.17, "slope_cm-1_per_GPa": 2.9, "kinetic_energy_and_motion": "O 96%"}, {"frequency_cm-1": 451, "symmetry": "Eu", "allowed_in": "infrared", "gruneisen_parameter": 2.02, "slope_cm-1_per_GPa": 5.1, "kinetic_energy_and_motion": "O 91%"}, {"frequency_cm-1": 461, "symmetry": "Ag", "allowed_in": "Raman", "gruneisen_parameter": 1.35, "slope_cm-1_per_GPa": 3.5, "kinetic_energy_and_motion": "O 97%"}, {"frequency_cm-1": 486, "symmetry": "Eg", "allowed_in": "Raman", "gruneisen_parameter": 1.75, "slope_cm-1_per_GPa": 4.8, "kinetic_energy_and_motion": "O 99%; stretches Ga–O"}, {"frequency_cm-1": 503, "symmetry": "Au", "allowed_in": "infrared", "gruneisen_parameter": 1.23, "slope_cm-1_per_GPa": 3.5, "kinetic_energy_and_motion": "O 94%"}, {"frequency_cm-1": 539, "symmetry": "Eu", "allowed_in": "infrared", "gruneisen_parameter": 1.69, "slope_cm-1_per_GPa": 5.1, "kinetic_energy_and_motion": "O 98%; stretches Ga–O"}, {"frequency_cm-1": 544, "symmetry": "Eg", "allowed_in": "Raman", "gruneisen_parameter": 1.42, "slope_cm-1_per_GPa": 4.4, "kinetic_energy_and_motion": "O 99%"}, {"frequency_cm-1": 591, "symmetry": "Eg", "allowed_in": "Raman", "gruneisen_parameter": 1.52, "slope_cm-1_per_GPa": 5.1, "kinetic_energy_and_motion": "O 99%"}, {"frequency_cm-1": 603, "symmetry": "Eu", "allowed_in": "infrared", "gruneisen_parameter": 1.53, "slope_cm-1_per_GPa": 5.2, "kinetic_energy_and_motion": "O 98%"}, {"frequency_cm-1": 620, "symmetry": "Au", "allowed_in": "infrared", "gruneisen_parameter": 1.45, "slope_cm-1_per_GPa": 5.1, "kinetic_energy_and_motion": "O 98%; stretches Ga–O"}, {"frequency_cm-1": 648, "symmetry": "Ag", "allowed_in": "Raman", "gruneisen_parameter": 1.48, "slope_cm-1_per_GPa": 5.4, "kinetic_energy_and_motion": "O 99%; stretches Ga–O"}, {"frequency_cm-1": 674, "symmetry": "Ag", "allowed_in": "Raman", "gruneisen_parameter": 1.41, "slope_cm-1_per_GPa": 5.4, "kinetic_energy_and_motion": "O 99%; stretches Ga–O"}], "bulk_modulus_GPa": 177, "percent_change_of_axes_for_1_percent_of_volume": {"a": 0.3, "c": 0.4}}, "ground_state": {"method": "r²SCAN", "program": "dft", "energy_above_hull_meV_per_atom": 20, "magnetic_order": "none"}, "notes_on_the_results": {"notes": ["A separate calculation of its harmonic spectrum, by frozen waves, found no imaginary mode at its own wavevectors."]}, "run_times": {"this_property": ["r²SCAN relaxation in a fixed cell, 5 runs (20 atoms, 196 k-points): from 11 s (2 steps) to 22 s (4 steps) on 16 vCPUs (AMD EPYC), summing to 72 s.", "r²SCAN DFPT Γ-point phonons with their ground state, 3 runs (20 atoms, 54 k-points): 30 to 33 s each on 16 vCPUs (AMD EPYC), summing to 95 s.", "Together these used 45 vCPU-minutes."]}}